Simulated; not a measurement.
{"formula": "ScSb3Te6", "space_group": "R-3m", "property": "point defect", "of": {"defect": "Pm on Sb's site"}, "method": {"name": "r²SCAN+rVV10 supercell at one k-point, searched from several starting structures in PBEsol, corrected for its size, and set against HSE06's band edges, with the energies of the states that are stable or nearly so from a larger supercell of 120 atoms, with the 4f electrons of Pm held in the core, as many as Pm³⁺ has", "program": "VASP 6.6.1, with our DFT code for the band edges and the permittivity, and pydefect 0.10.1 for the correction", "known_error": "This sort of defect wasn't checked systematically, but donors' levels deeper than 0.1 eV were 0.4 eV from measured ones on average, and anion vacancies' 0.6 eV; any level at which the 4f shell of Pm gains or loses an electron is missing, and so is any charge that needs one; formation energies were 0.5 eV off for Schottky and Frenkel pairs, nearly all in halides, and a like calculation of neutral oxygen vacancies was 0.8 eV off; those tests had no larger supercell."}, "notes": ["Charges from +2 to −2 were calculated, in a supercell of 60 atoms whose images lie 11.5 Å apart. There, at one mean-value k-point, away from Γ, VASP relaxed 32 defect structures with PBEsol, and then, with r²SCAN+rVV10, the best at each charge that the defect held. A relaxation stops, often at its first step in the second functional, once it is predicted to gain under 4 meV more in the first or 8 meV in the second, and that gain is counted. One that runs out of steps may have up to 50 meV left. The size correction (after Kumagai and Oba) uses a static permittivity of 17 to 76 by axis.", "The 4f electrons of Pm are held in the core, so any band edge, level or trapping that they would bring is left out.", "An electron that might trap itself beside it wasn't sought. Only the nearest neighbours are listed, so longer bonds may be left out.", "The remaining notes are on the crystal's structure and ground state.", "Without spin–orbit coupling, a narrow gap in r²SCAN+rVV10 of a compound of Sb, Te, Hg or Tl can be too wide as well as too narrow."], "structure": {"cell": {"a": 8.486, "c": 31.159}, "sites": [["Sc", "6c", 0, 0, 0.3897], ["Sb", "18h", 0.166, 0.834, 0.9348], ["Te", "3a", 0, 0, 0], ["Te", "6c", 0, 0, 0.2133], ["Te", "9e", 0.5, 0, 0], ["Te", "18h", 0.1575, 0.8425, 0.5524]], "relaxed_in": "r²SCAN+rVV10", "starting_structure": "an ordered model of a disordered alloy, made by putting other elements into a structure from the Materials Project or the Crystallography Open Database and relaxing it with the learned potential PET-OMat"}, "values": {"host_band_gap_eV": 0.98, "stable_charges": [0], "transition_levels": [], "formation_energy_with_fermi_level_at_valence_band_top_eV": {"+2": 1.41, "0": 0.43}, "formation_energy_with_fermi_level_in_mid_gap_eV": 0.43, "growth_for_these_energies": {"favours_the_defect": "most", "chemical_potentials_from_elements_at_0_K_eV": {"Pm": -4.04, "Sb": -0.02}, "in_equilibrium_with": ["the phases into which the crystal would decompose, in its place", "solid Sc₂Te₃ from the Materials Project", "solid Sb₈Te₉", "solid Pm₂Te₅ (structure by analogy)"]}}, "ground_state": {"method": "r²SCAN+rVV10", "program": "our DFT code", "energy_above_hull_meV_per_atom": 8, "magnetic_order": "none"}, "notes_on_the_results": {"notes": ["Aligned by the mean electrostatic potential, HSE06's valence-band top lies 0.12 eV below r²SCAN+rVV10's, and its conduction-band bottom 0.17 eV above r²SCAN+rVV10's, whose gap is 0.69 eV with the supercell's settings. These values leave out spin–orbit coupling, which narrows the ground state's gap by 0.08 eV. Unless it is said below, a deep level stays put while those edges move, so its depth changes by that edge's shift.", "With r²SCAN+rVV10, VASP also relaxed the states that are stable or nearly so in a larger supercell, of 120 atoms whose images lie 16.6 Å apart, and corrected them likewise. That changed their energies by −0.13 eV at 0. The results include those changes, while the structures and any other state's energy are the first cell's. Counting from the valence-band top, the first cell alone gave no level in the gap. A still larger cell might move the formation energy by up to as much again, either way.", "The defect is neutral at every Fermi level, with no level in the gap. No positive state was found to be stable in the gap (though the crossing (+2/0) lies only 0.49 eV inside the valence band).", "At a charge of 0, it has 6 Te at 3.06 to 3.20 Å, where Sb had 6 Te at 2.94 to 3.19 Å.", "These energies put the crystal 8 meV per atom above its competing phases of other formulas, which is within the functional's error, so it is taken as level with them, which narrows the chemical potentials' range or fixes them."]}, "run_times": {"this_property": ["Our DFT code, r²SCAN single point (20 atoms, 16 k-points): 10 s on 4 vCPUs (AMD EPYC).", "Our DFT code, r²SCAN single point (20 atoms, 108 k-points): 12 s on 16 vCPUs (AMD EPYC).", "Our DFT code, r²SCAN single point with band energies, 2 runs (20 atoms, 49 k-points): 12 s (bands at 19 k-points) and 15 s (bands at 39 k-points) on 16 vCPUs (AMD EPYC).", "Our DFT code, r²SCAN single point with band energies (20 atoms, 36 k-points, bands at 4 k-points): 14 s on 4 vCPUs (AMD EPYC).", "Our DFT code, HSE06 single point with band energies (20 atoms, 25 k-points, bands at 4 k-points): 2.4 min on 32 vCPUs (AMD EPYC).", "Our DFT code, r²SCAN DFPT Γ-point phonons, permittivity and Born charges with their ground state (20 atoms, 49 k-points, 196-point k-mesh for the density and further k-points of its own for the field's response): 9.3 min on 16 vCPUs (AMD EPYC).", "pydefect, finite-size charge corrections, 31 runs: 2 to 3 s each on 4 vCPUs (AMD EPYC), summing to 70 s.", "Its runs, timed or not, include those on the perfect crystal, and any on an element, but not those behind its hull of competing phases."]}}